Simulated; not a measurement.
{"material": "amorphous As₁₁Se₆₁Te₂₈", "family": "selector and phase-change alloys", "design": {"base": "Se", "second": "Te", "second_percent": 28, "third": "As", "third_percent": 11, "fourth": null, "fourth_percent": 0}, "nominal_atomic_percent": {"As": 11.0, "Se": 61.0, "Te": 28.0}, "method": "One cell of this glass, which learned potentials quenched from the melt and DFT then relaxed. One cell's values scatter about the glass's. The melts were cooled under a load, which was chosen to bring six trial glasses near their measured densities. So fast a quench leaves more disorder than a real glass has, and the composition may really crystallise or unmix. VASP then calculated the cells in r²SCAN+rVV10 at one k-point, without spin. A cell counts as relaxed if no force is over 0.15 eV/Å. A learned potential proposes how the ions follow a strain or a field, and directions in which it slides are pinned. That can leave one cell's modulus a fifth too high. The moduli are Voigt's averages, an upper bound. Neighbours are counted within 0.4 Å of the sum of their covalent radii but not across four-membered rings, and their means are over the atoms. The mean bond length averages each kind of bond's median. The formation energy is from the elements' crystals and molecules, whose runs had their own cutoff and k-meshes, with no correction. The electrons' responses are plain r²SCAN's. The spectrum is of independent electrons on a finer mesh, with the empty bands raised by HSE06's shift. Tauc's line is fitted where α is 100,000 to 400,000 per cm. The index is at 1550 nm, from that spectrum alone. The index leaves out the defects' absorption, below the Tauc gap or under 0.25 eV in r²SCAN. A nearly gapless cell's index can be a fifth from the others'.", "check_against_measurements": {"summary": "Against measurements on chalcogenide films and glasses, this method's mean error, and its root-mean-square error in a change, were: density 3% low and 4% (32 cases, and 1 with no value); Young's modulus 14% low and 20% (32 cases); index 7% high and 11% (18 cases); dielectric constant κ 4% high and 24% (8 cases, and 2 with no value); Tauc gap 22% low and 29% (27 cases). Over amorphous materials of all sorts, they were 1% high and 2% for 50 bond lengths, and 1% high and 13% for 53 coordination numbers. Between like materials the Tauc gap did no better than predicting no change. There were too few cases to judge dielectric constant κ. No formation energy or thermal conductivity was compared.", "properties": {"density": {"bar": "met", "least_change_taken_as_resolved": "10%"}, "Young's modulus": {"bar": "missed, with an error in a change of 20%, against a bar of 13% and 44% for predicting no change", "least_change_taken_as_resolved": "22%"}, "refractive index": {"bar": "missed, with an error in a change of 11%, against a bar of 3.5% and 22% for predicting no change", "least_change_taken_as_resolved": "13%"}, "mean bond length": {"bar": "missed, with an error in a change of 2.7% among films, against a bar of 2% and 22% for predicting no change", "least_change_taken_as_resolved": "4%"}, "mean coordination number": {"bar": "missed, with an error in a change of 13% (15% among films), against a bar of 10% and 69% for predicting no change", "least_change_taken_as_resolved": "17%"}}, "failed": {"Tauc gap, between like materials": "an error in a change of 29%, against a bar of 9% and 24% for predicting no change"}}, "atoms_in_the_cell": {"As": 10, "Se": 60, "Te": 28}, "density_g_per_cm3": 4.843, "youngs_modulus_gpa": 14.979, "mean_coordination": 2.184, "mean_bond_length_angstrom": 2.525, "formation_energy_ev_per_atom": 0.073, "bulk_modulus_gpa": 13.013, "shear_modulus_gpa": 5.725, "failures": [], "structure_from_the_learned_potential": {"cubic_cell_side_angstrom": 14.634, "positions_angstrom": {"As": [[12.939, 6.009, 14.173], [2.56, 4.676, 12.07], [1.307, 7.581, 13.616], [11.217, 11.006, 12.553], [10.725, 2.875, 6.146], [14.524, 1.986, 12.61], [0.156, 0.042, 9.799], [0.158, 13.627, 14.462], [0.324, 10.853, 11.996], [9.867, 5.541, 12.818]], "Se": [[1.496, 7.834, 1.402], [10.587, 3.346, 1.243], [9.124, 0.442, 3.498], [0.949, 3.874, 13.681], [13.246, 9.904, 13.397], [4.978, 7.92, 10.524], [11.426, 11.042, 7.467], [10.902, 7.297, 14.087], [2.318, 4.365, 8.174], [9.452, 0.987, 8.941], [6.067, 14.607, 8.623], [10.951, 8.017, 4.127], [0.469, 2.431, 10.332], [14.445, 0.953, 1.21], [10.178, 6.205, 10.501], [13.093, 5.197, 8.409], [2.242, 9.673, 12.801], [9.391, 9.917, 7.162], [4.523, 11.752, 8.817], [12.356, 0.215, 1.956], [3.654, 8.825, 6.646], [5.842, 10.174, 4.404], [13.048, 5.368, 1.88], [3.112, 9.876, 8.665], [6.33, 7.945, 1.454], [13.357, 6.414, 10.39], [4.234, 5.739, 4.797], [1.828, 12.333, 1.028], [4.586, 8.957, 2.716], [9.125, 12.087, 4.087], [13.79, 8.007, 6.644], [13.275, 0.301, 7.967], [6.733, 7.085, 11.984], [11.83, 4.111, 13.11], [3.627, 0.437, 1.791], [6.059, 3.79, 1.988], [10.056, 10.386, 0.7], [6.679, 10.796, 8.967], [9.415, 4.133, 9.713], [13.987, 13.229, 4.055], [9.942, 12.694, 0.853], [7.444, 7.239, 7.983], [2.235, 14.152, 8.727], [3.378, 6.328, 13.631], [7.629, 2.913, 13.357], [9.892, 9.436, 11.229], [6.04, 3.416, 7.255], [6.304, 14.069, 10.961], [12.625, 1.982, 4.928], [10.812, 1.177, 0.426], [14.491, 9.762, 9.867], [9.502, 0.088, 11.935], [1.577, 0.209, 12.939], [6.767, 4.735, 14.609], [3.991, 2.777, 12.558], [9.7, 6.406, 2.969], [9.339, 0.948, 6.539], [12.062, 12.171, 10.551], [0.743, 7.602, 10.095], [0.518, 4.424, 4.736]], "Te": [[4.277, 1.831, 8.435], [4.358, 13.932, 14.197], [3.634, 2.983, 1.716], [7.828, 11.817, 6.342], [14.507, 2.516, 6.545], [8.183, 12.44, 10.591], [1.144, 13.668, 6.146], [5.87, 11.792, 0.865], [7.923, 10.224, 2.692], [8.352, 5.534, 6.364], [4.782, 3.205, 4.991], [6.656, 0.172, 2.871], [13.704, 7.796, 2.267], [3.311, 12.38, 4.972], [13.104, 10.268, 5.711], [5.475, 0.064, 5.337], [7.324, 6.668, 3.917], [2.016, 9.804, 4.793], [11.57, 6.661, 6.462], [12.001, 14.283, 12.0], [7.981, 8.997, 13.023], [9.287, 3.037, 3.58], [5.18, 6.149, 8.735], [11.502, 2.566, 9.071], [7.795, 13.52, 14.344], [6.155, 3.175, 11.275], [0.014, 11.329, 2.555], [1.988, 5.852, 6.201]]}}, "structure_relaxed_by_dft": {"cubic_cell_side_angstrom": 14.591, "positions_angstrom": {"As": [[12.983, 5.929, 13.943], [2.786, 4.52, 12.036], [1.582, 7.404, 13.67], [11.362, 10.909, 12.631], [10.676, 2.938, 6.299], [14.565, 1.959, 12.682], [0.108, 14.518, 9.916], [14.535, 13.626, 14.565], [0.426, 10.498, 11.743], [9.923, 5.806, 12.537]], "Se": [[1.815, 7.724, 1.474], [10.278, 3.56, 1.433], [9.205, 0.416, 3.694], [1.118, 3.822, 13.658], [13.378, 9.699, 13.305], [5.02, 7.913, 10.545], [11.231, 10.543, 7.932], [10.965, 7.275, 14.136], [2.32, 4.028, 8.203], [9.085, 1.404, 9.102], [6.18, 14.513, 8.468], [10.805, 7.932, 3.908], [0.591, 2.275, 10.389], [14.404, 1.045, 1.349], [10.426, 6.62, 10.255], [13.272, 4.946, 8.205], [2.373, 9.515, 12.715], [9.308, 9.643, 6.906], [4.516, 11.705, 8.628], [12.269, 0.496, 2.144], [3.323, 8.868, 6.659], [5.57, 10.543, 4.059], [13.27, 5.259, 1.68], [2.951, 9.953, 8.709], [6.149, 8.318, 1.201], [13.961, 5.513, 10.361], [4.151, 5.861, 4.828], [1.342, 12.143, 1.243], [4.66, 9.981, 1.962], [9.315, 12.032, 4.151], [13.705, 7.902, 6.378], [13.127, 0.303, 8.152], [6.863, 6.972, 11.793], [11.696, 4.148, 12.901], [3.787, 0.119, 1.81], [5.96, 3.743, 1.936], [9.915, 10.514, 0.756], [6.611, 10.632, 8.816], [9.488, 4.607, 9.518], [13.424, 13.328, 4.195], [10.184, 12.831, 0.829], [7.177, 7.281, 7.882], [2.097, 13.916, 8.683], [3.639, 6.117, 13.662], [7.759, 3.045, 13.31], [10.01, 9.519, 11.151], [5.935, 3.463, 7.226], [6.191, 13.934, 10.8], [12.563, 2.001, 5.122], [10.758, 1.481, 0.513], [14.491, 9.12, 9.765], [9.276, 0.092, 11.823], [1.543, 0.063, 13.053], [6.672, 4.76, 14.518], [4.161, 2.561, 12.402], [9.362, 6.497, 2.764], [9.218, 1.029, 6.721], [12.136, 12.33, 10.837], [1.073, 7.097, 10.031], [0.567, 4.242, 4.832]], "Te": [[4.263, 1.706, 8.252], [4.268, 13.51, 14.143], [3.655, 2.68, 1.601], [7.851, 11.687, 6.362], [14.538, 2.481, 6.762], [7.975, 12.183, 10.544], [0.785, 13.731, 6.27], [6.302, 11.741, 0.302], [8.102, 10.225, 2.802], [8.228, 5.66, 6.262], [4.793, 3.183, 4.904], [6.764, 0.082, 2.855], [13.963, 7.65, 2.158], [2.976, 12.485, 4.989], [13.222, 10.455, 6.328], [5.415, 0.252, 5.27], [7.086, 6.821, 3.966], [1.726, 9.96, 4.913], [11.346, 6.869, 6.276], [11.778, 14.513, 12.145], [8.066, 8.838, 12.927], [9.119, 2.988, 3.735], [5.037, 6.055, 8.772], [11.356, 2.742, 9.108], [8.137, 13.925, 14.313], [6.31, 3.169, 11.195], [13.908, 11.405, 2.618], [2.04, 5.699, 6.316]]}}, "run_times": ["melt and quench on a learned NEP in LAMMPS, and an anneal on PET-MAD-S 1.6, 6 runs (96 to 102 atoms): 799 to 2,026 s each on 4 vCPUs (AMD EPYC, Intel Xeon).", "r²SCAN+rVV10 relaxation in VASP, 6 runs (96 to 102 atoms): 605 to 3,860 s each on 16 vCPUs (AMD EPYC, Intel Xeon).", "r²SCAN response to a field in VASP, with no result, 3 runs: 87 to 191 s each on 16 vCPUs (AMD EPYC, Intel Xeon).", "r²SCAN+rVV10 elastic constants in VASP, with no result: 274 s on 16 vCPUs (Intel Xeon).", "HSE06 levels in VASP, 4 runs (96 to 102 atoms): 206 to 694 s each on 16 vCPUs (AMD EPYC, Intel Xeon).", "r²SCAN optical spectrum in VASP, 4 runs (96 to 102 atoms): 575 to 1,096 s each on 16 vCPUs (AMD EPYC).", "r²SCAN response to a field in VASP (101 atoms): 3,471 s on 16 vCPUs (AMD EPYC).", "r²SCAN+rVV10 force constants in VASP (101 atoms): 685 s on 16 vCPUs (AMD EPYC).", "r²SCAN+rVV10 elastic constants in VASP, 5 runs (98 to 102 atoms): 1,232 to 1,853 s each on 16 vCPUs (AMD EPYC, Intel Xeon)."]}